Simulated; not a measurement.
{"formula": "CrTa2O6", "space_group": "P2_1/c", "property": "band gap", "method": {"name": "HSE06, without phonons or spin–orbit coupling, but for the values that name the coupling", "program": "dft", "known_error": "In our tests on 44 magnetic insulators of 3d metals, HSE06 missed the measured gap, mostly an edge of absorption, by 0.7 eV on average, and was usually too wide."}, "notes": ["HSE06's band edges were sought on its k-mesh, at points where the ground state's bands lie at or near their edges, and where its own levels pointed to a narrower gap. So a place that symmetry doesn't fix is usually taken from those bands, and is only rough.", "HSE06 can hold up moments and open a false gap in a compound that is really a metal, as many with one d electron or a mixed valence are.", "That is with the moments along c, and is only an estimate, since a magnet's band edges may be other states in the two methods.", "Coordinates of k are in the reciprocal axes of the conventional cell.", "The remaining notes are on the crystal's structure and ground state.", "r²SCAN+U can choose the wrong magnetic order, or give one to a crystal that really has none.", "With a U, an order of the d orbitals can distort a crystal far more than it really does."], "caution": "The crystal's structure or ground state is in some doubt; see the notes after the results.", "structure": {"cell": {"a": 4.748, "b": 4.756, "c": 10.318, "beta": 116.14}, "sites": [["Cr", "2a", 0, 0, 0], ["Ta", "4e", 0.3322, 0.0163, 0.3326], ["O", "4e", 0.0266, 0.1867, 0.8264], ["O", "4e", 0.3103, 0.6893, 0.9989], ["O", "4e", 0.3912, 0.226, 0.1839]], "relaxed_in": "r²SCAN+U (U = 1 eV on Cr)", "starting_structure": "a calculated one from the Materials Project"}, "values": {"band_gap_eV": 1.38, "gap_type": "indirect", "valence_top_at": "zone-boundary point k = (0.5, 0, 0)", "conduction_bottom_at": "near k = (0, 0.13, 0)", "least_direct_gap_eV": 1.59, "least_direct_gap_at": "near k = (0.35, 0, −0.23)", "band_gap_with_spin_orbit_eV": 1.36, "sizes_of_the_largest_moments_within_atomic_spheres_μB": {"Cr": 3.12}}, "ground_state": {"method": "r²SCAN+U", "program": "dft", "energy_above_hull_meV_per_atom": 22, "band_gap_eV": 0.39, "band_gap_with_spin_orbit_eV": 0.38, "magnetic_order": "antiferromagnetic"}, "notes_on_the_results": {"notes": ["The gap with spin–orbit coupling is HSE06's, less the 0.02 eV that the coupling takes from the gap in r²SCAN+U on this structure.", "The remaining notes are on the crystal's structure and ground state.", "The crystal's relaxation began in space group C2/m with 18 atoms in the primitive cell, and didn't keep that symmetry.", "The lowest calculated mixture of competing phases rests on the fitted energy of Cr, with which that metal's compounds are usually off by 0.1 eV for each of its atoms, and seldom by over 0.3. Alloys and other metal-rich compounds of Cr are left out in r²SCAN+U, and one of them might lower the mixture."]}, "run_times": {"this_property": ["HSE06 single point with band energies (18 atoms, 36 k-points, bands at 8 k-points, spin-polarised): 55 s on 16 vCPUs (AMD EPYC)."]}}